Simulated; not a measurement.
{"film": "Mo", "face": "Mo(110)", "precursor": "Mo(CH2CHCHCH2)3", "co_reactants": ["HCOOH"], "about": "A calculated cycle of thermal atomic layer deposition (ALD), in growth on one face of the film itself, so it says nothing of nucleation on another material. Its values are calculated, and use a measurement only where they say so. The precursor and the process may never have been tried, and volatility wasn't calculated. * marks an adsorbed species, (g) a gas and (s) a solid. Formulas show which atoms are joined, and no multiple bonds.", "caveat": "In rev-vdW-DF2's tests of this slab with Cl, CO and an adatom, a finer k-mesh than the energies' moved an energy of adsorption by up to 0.03 eV (1.5%), a wider cell (where the site was the same) by 0.02 eV (0.8%), and more held layers by 0.02 eV (0.9%), where the percentages are of those energies' mean size.", "series": ["Thermal ALD on Mo(110) with HCOOH, in which the metal's precursor changes", "Thermal ALD on Mo(110) from Mo(CH2CHCHCH2)3, in which the co-reactant changes", "Thermal ALD from Mo(CH2CHCHCH2)3 and HCOOH, in which the film or its face changes"], "conditions": "Mo(CH2CHCHCH2)3 at 10 Pa for 2 s, then HCOOH at 100 Pa for 10 s, each followed by 5 s in vacuum.", "method": {"slab": "The slab was cut from the crystal at rev-vdW-DF2's lattice (a = 3.149 Å), and is 6.7 Å thick, with its lowest 50% of atoms held.", "dft": "Plane-wave PAW DFT in our DFT code. Each adsorbed fragment and each step was calculated alone on a slab about 11 to 14 Å wide. Learned potentials proposed poses and paths, and rev-vdW-DF2 gave the structures and the adsorbates' harmonic vibrations. r²SCAN+rVV10, optB88-vdW and RPBE are single points on those. optB88-vdW is close kin to rev-vdW-DF2, so their agreement shows little. RPBE has no dispersion, and can leave a molecule unbound on those structures, which acts as a false barrier to its landing, so its kinetics means little for bulky precursors.", "network": "The steps were listed by rule: the loss of each ligand, the scissions of small fragments, chosen transfers of H and of ligands, and the ways to volatile products. A step outside that list may be faster. A metal complex or silane that any of our cycles doses is taken only in the pose in which it lands, even where a step makes it on the face. Some have a form that is lower by 0.2 to about 2 eV, so such a step can be far too slow. A larger ligand breaks down only by the one or two routes that a rough search with the learned potential PET-MAD found easiest, and takes H in one order. That choice matters: for one Ru precursor, adding other cycles' carbon fragments cut the growth 7 to 600 times, and the precursor's own deposition thousands of times.", "rates": "Harmonic transition-state theory, on the adsorbates' own modes less a saddle's lowest, with those under 50 cm⁻¹ raised to that, and ideal gases with their full entropy. There's no tunnelling, and equivalent paths count once. Diffusion and a molecule's landing in its adsorbed state are assumed to have no barrier. An atom joins or leaves a solid, with no barrier, as a bare adatom. On a flat face a lone one usually lies well above the solid, so the last ligand may leave more easily at a real step or island. A metal atom can also do so with one of the face's O, as at a kink, and in a further run with one halogen. Either can give etching, which may or may not be real. Where DFT's layers of a compound film's own elements, or of Al or Zn, gather into islands, atoms also pass straight between those and the solids, which can speed etching as well as growth, though a step's values are a lone adatom's. Other atoms first have to leave theirs.", "simulation": "Our own mean-field rate equations, with 15 sites a nm² and nothing fitted to measurements, ran from the clean face for up to 100 cycles. Residues can go on building up for thousands, so even a growth that isn't marked as still changing may later fall, or stop. By-products never return, one with a metal, Si or B but no C or H leaves no faster than its vapour pressure in that functional allows (where it isn't also a reactant, and the calculated solids and 100 Pa of O2 can make it up; RPBE's is often many powers of ten above the others', and can give false etching), and the face keeps its structure. In a cycle, residues stay on top and block the face, and a solid that their chemical potentials favour is only noted. The precursor was also run by itself, on the steps that all its cycles on this face share, and once more with its metal's carbides, nitrides, oxides and phosphides free to grow and one atomic layer of the film within reach. Any carbon of its own can also become graphite, with no barrier, in a third such run, and in no other. In those three its own O, and its N except on a nitride, are crowded as its other fragments are. No other solid has a surface of its own, so the model can miss the growth of an oxide that ends a real window. The cycles ended sooner only where they repeated exactly, or were very slow to integrate. Any others are marked as still changing if their deposit varied by over 5% plus 0.005 atoms a nm² in the last 30, unless they swing. A swing's mean can depend on the time steps. Bare foreign adatoms that are under 1e-20 a site name no solid, unless the face also holds islands of them, or bare carbon chains.", "crowding": "A fragment's binding weakens as in DFT's layers of it, or of one with the same two or more atoms other than H, and steeply beyond the densest, which a small cell can make too sharp for a large ligand. Any other, and NH3, is raised by the layer's spreading pressure times its van der Waals footprint, and if it's volatile by at most its binding. Any attraction in DFT's layers is left out, unless single atoms gather into islands. A gas with a calculated vapour pressure counts as volatile above 1e-4 Pa, a sharp switch that can itself start or stop the growth. Only this cycle's own layers lend their curves, so another cycle on this face may crowd the same fragment differently. A molecule that may lie on top of the layer takes almost no room, so one that evaporates slowly can pile up past a layer. A metal complex's saddle is raised as its reactants are, and any other by the mean of its two sides. There are no hydrogen bonds between unlike species, so NH3 and H2O are hindered too much. In 5678 of our rev-vdW-DF2 calculations of a fragment or a saddle in a layer of another, made after this rule was chosen, the mean rise was 0.52 eV, and 0.80 eV by this rule, whose mean error was 0.50 eV (77% of the rises' mean size). 40% of those layers were of O, CO, Cl or F, and 75% on pure metals. A full layer can jam, since a step's products need their whole size in it, which can give a false lack of growth. Growth can be very sensitive to those sizes: making one residue 7% smaller cut one cycle's a hundredfold, and giving fragments that differ only in H their own sizes, in place of one, moved some onsets by over 200 K, in several functionals alike. The model also assumes that H crowds only H, that bare metal atoms crowd only each other, that a co-reactant's own O, N, halogen, Si, B, Al or Zn species crowd only each other (but for O beside a halide or oxide precursor), and that all the rest crowd each other. In DFT's layers those groups do crowd each other. The assumption stands in for a real layer's defects and for reactions on top of it, so the groups' amounts can add up to more than a real face holds. One further run has a single group. Where a layer was calculated in two cells, and its lone fragment binds more strongly in the wider one than in the narrower, that gain is left out, as is any smaller repulsion."}, "checks_against_measurements": ["This model missed our pass mark against published processes (70% of each outcome right, and temperatures within 50 K, better than guessing their median and 75% in order). So did an earlier version, whose cases guided its changes. It ran at its own doses, on flat faces, and is fitted to no case, but wasn't built blind to any. Growth counted, self-limited or not, at any temperature that the paper tried, unless one foreign solid stayed favoured. The figures are rev-vdW-DF2's. Its new cases are too few for a pass. Of 6 processes that grew the metal, it grew it in 3, but all of those are just old cases with one more dose. In 6 that grew an oxide or a nitride, it grew no metal, but nothing else either. For 7 precursors, its temperatures of decomposition were a mean 219 K from the published ones (42% of the absolute temperature; +162 K with its sign), or 120 K (23%; +40 K) if their carbon can become graphite, against 85 K for guessing their median. Many of the published ones are only upper bounds, and one is disputed. On the old cases, which are no test of the changes, it grew the metal in 19 of the 24 that did (RPBE in 4, and rev-vdW-DF2 in 2 if every adsorbate crowds every other), and wrongly in 3 of the 11 that didn't. It was off by 78 K (16%; +58 K) in 18 lowest reported temperatures of growth, against 47 K for guessing, and by 267 K (50%; +255 K) in 8 of decomposition, or 126 K (24%; +37 K) with graphite, against 86 K. Temperatures outside 50 to 650 °C count as those ends, and without graphite 9 of the 15 precursors didn't decompose below 650 °C. Most of the processes that grew the metal burn the ligands of Ru, Rh or Ir, and none confirms the model's growth from a chloride, or of a silicide or an aluminide.", "Against the tabulated enthalpies of 26 whole reactions of 12 precursors (halides, carbonyls and RuO₄), for each molecule of precursor, the mean absolute error was 1.57 eV (47% of the mean size) in rev-vdW-DF2, 1.59 (47%) in r²SCAN+rVV10, 1.94 (57%) in optB88-vdW and 1.76 (52%) in RPBE. Every one was too far uphill in every method, so the methods' spread doesn't show this error. VASP repeated three of them in all but RPBE, and was a further 0.05 to 0.36 eV uphill (2% to 13% of the error). In rev-vdW-DF2, 93 differences between them of over 0.3 eV (5.1 on average) were 15% off, and 95% had the right sign. So rev-vdW-DF2 missed our pass mark (0.5 eV and 15%). For 3 that burn two precursors' ligands, the mean absolute error was 5.53 eV (8.9% of the mean size) in rev-vdW-DF2, 4.46 (7.1%) in r²SCAN+rVV10, 5.67 (9.1%) in optB88-vdW and 4.88 (7.8%) in RPBE. So rev-vdW-DF2 missed our pass mark (the same).", "Against 15 barriers of small molecules on Ru, Rh, Ir and NiAl, derived from measurements (three are those of functionals that match molecular beams, one of them RPBE), the mean absolute error was 0.41 eV (46% of the mean size) in rev-vdW-DF2, 0.50 (55%) in r²SCAN+rVV10, 0.35 (39%) in optB88-vdW and 0.16 (18%) in RPBE. On average rev-vdW-DF2 put the 7 from the gas 0.56 eV (77%) too low, the 5 splittings on the surface 0.29 eV (31%) too low and the 3 recombinations 0.28 eV (22%) too high. In rev-vdW-DF2, 29 differences between them of over 0.2 eV (0.87 on average) were 58% off, and 86% had the right sign. So rev-vdW-DF2 missed our pass mark (0.2 eV and 25%, with differences under 50% off and 85% right in sign). RPBE met it. Trends between faces are barely tested. No measured case had a halogen, a precursor or a large ligand, or was on Mo or a silicide.", "Against 9 binding energies of H, O and small molecules on Ru, Rh and Ir, derived from measurements, the mean absolute error was 0.33 eV (29% of the mean size) in rev-vdW-DF2, 0.49 (43%) in r²SCAN+rVV10, 0.33 (29%) in optB88-vdW and 0.29 (25%) in RPBE. In rev-vdW-DF2, all of them were too strong. RPBE's error is mostly that of NH₃ and two alkanes, which it binds too weakly or not at all. In rev-vdW-DF2, 7 differences between them of over 0.2 eV (0.61 on average) were 25% off, and 100% had the right sign. So rev-vdW-DF2 missed our pass mark (0.2 eV and 25%, with differences under 50% off and 85% right in sign). Trends between faces are barely tested. No measured case had a halogen, a precursor or a large ligand, or was on Mo or a compound."], "this_network": {"fragments": 49, "steps": {"with a saddle": 76, "with an estimated top": 2}, "layers": 12}, "how_steps_are_given": "Each functional's list is the reaction energy and the barrier (electronic, in eV), and log10 of the rate constant per second at 200, 300 and 400 °C. All are for the bare face, and count from reactants that lie apart, so crowding changes them. A rate is the constant times each reactant's coverage, and a landing's is for one site at its dose's pressure. The bonds and the prefactor are rev-vdW-DF2's, and the prefactor goes with the electronic barrier at 300 °C. The lists of fastest steps rank only scissions, chosen transfers and desorption, and not additions or most other reverse steps, which may be faster.", "cycle": {"simulation": "rev-vdW-DF2's at 400 °C", "outcome": "self-limited growth", "its last cycle's balance for each Mo atom, to two figures, without traces but with side reactions, which an endless supply of gas can make huge": "Mo(CH2CHCHCH2)3(g) + 1.2e+07 HCOOH(g) → Mo(s) + 1.2e+07 CO2(g) + 25 CO(g) + 1.2e+07 H2(g) + 0.83 H2O(g)", "route": "One closed route along that cycle's net flows, for one unit of Mo. Others run beside it, so its net reaction needn't be the balance.", "net": {"reaction": "Mo(CH2CHCHCH2)3(g) + 12 HCOOH(g) → Mo(s) + 24 CO(g) + 21 H2(g)", "electronic energy, and free energy at 200, 300 and 400 °C with each gas at 1 bar, in eV": {"rev-vdW-DF2": [28.51, 1.95, -2.47, -6.93], "r²SCAN+rVV10": [31.18, 4.62, 0.2, -4.25], "optB88-vdW": [26.51, -0.04, -4.47, -8.92], "RPBE": [23.73, -2.83, -7.26, -11.71]}, "agreement": "The functionals disagree on the sign at 300 °C, where they differ by up to 7.46 eV, or 207% of its mean size.", "by_other_methods": {"about": "Enthalpy at 298 K, partly from measurement. The gases and the solid's free atoms are in each method, in Gaussians, with rev-vdW-DF2's vibrations. The atoms condense by their elements' measured enthalpies of sublimation (CRC Handbook, 2000), and a compound forms from its elements in rev-vdW-DF2. It has no spin–orbit coupling, whose lowering of a heavy atom would put deposition further downhill. No rate or simulation uses it. Against the tabulated enthalpies of 12 reductions of gaseous halides and oxides by H₂, the mean absolute error was 0.46 eV (20% of the mean size) in ωB97M-V, 0.55 (23%) in ωB97M(2) and 0.35 (15%) in CCSD(T). So ωB97M-V missed our pass mark (0.5 eV and 15%). On the 26 reactions by which the slabs' methods were checked, the mean absolute error was 0.72 eV (21% of the mean size) in ωB97M-V, 0.85 (25%) in ωB97M(2) and 0.32 (9.4%) in CCSD(T). On the 3 that burn ligands, the mean absolute error was 1.68 eV (2.7% of the mean size) in ωB97M-V, 1.68 (2.7%) in ωB97M(2) and 0.32 (2.1%) in CCSD(T) (on the 1 that gave a value). No scored case had Rh or Ir.", "enthalpy_at_25_°C_eV": {"CCSD(T)": 15.3, "ωB97M-V": 16.58, "ωB97M(2)": 16.52}}}, "doses": [{"dose": "Mo(CH2CHCHCH2)3", "sum": "Mo(CH2CHCHCH2)3(g) → Mo(s) + 9 H2(g) + 6 C2*", "steps": [{"step": "Mo(CH2CHCHCH2)3(g) → Mo(CH2CHCHCH2)3*", "rev-vdW-DF2": [-6.94, 0.0, 3.7, 3.7, 3.6], "r²SCAN+rVV10": [-7.72, 0.0, 3.7, 3.7, 3.6], "optB88-vdW": [-6.38, 0.0, 3.7, 3.7, 3.6], "RPBE": [-3.65, 0.0, 3.7, 3.7, 3.6]}, {"step": "Mo(CH2CHCHCH2)3* → Mo(CH2CHCHCH2)2(CH2CHCCH2)* + H*", "rev-vdW-DF2": [-0.38, 0.52, 9.1, 9.9, 10.4], "r²SCAN+rVV10": [-0.42, 0.56, 8.7, 9.5, 10.1], "optB88-vdW": [-0.37, 0.55, 8.8, 9.6, 10.2], "RPBE": [-0.36, 0.55, 8.7, 9.6, 10.2], "bonds_at_the_saddle": "C–H 1.65 Å", "log10_prefactor": 14.4}, {"step": "Mo(CH2CHCHCH2)2(CH2CHCCH2)* → Mo(CH2CHCHCH2)2* + CH2CHCCH2*", "rev-vdW-DF2": [-0.36, 0.3, 10.4, 10.9, 11.2], "r²SCAN+rVV10": [-0.39, 0.3, 10.4, 10.9, 11.2], "optB88-vdW": [-0.43, 0.33, 10.1, 10.6, 11.0], "RPBE": [-0.52, 0.31, 10.3, 10.8, 11.1], "bonds_at_the_saddle": "Mo–C 3.28 Å", "log10_prefactor": 13.5}, {"step": "Mo(CH2CHCHCH2)2* → Mo(CH2CHCHCH2)(CH2CHCCH2)* + H*", "rev-vdW-DF2": [-0.32, 0.59, 8.1, 9.0, 9.6], "r²SCAN+rVV10": [-0.41, 0.62, 7.7, 8.7, 9.4], "optB88-vdW": [-0.28, 0.63, 7.7, 8.6, 9.3], "RPBE": [-0.23, 0.64, 7.5, 8.5, 9.2], "bonds_at_the_saddle": "C–H 1.67 Å", "log10_prefactor": 14.1}, {"step": "Mo(CH2CHCHCH2)(CH2CHCCH2)* → Mo(CH2CHCHCH2)* + CH2CHCCH2*", "rev-vdW-DF2": [-0.36, 0.72, 5.9, 7.2, 8.2], "r²SCAN+rVV10": [-0.39, 0.86, 4.4, 6.0, 7.2], "optB88-vdW": [-0.34, 0.63, 6.8, 8.0, 8.9], "RPBE": [-0.48, 0.67, 6.5, 7.7, 8.6], "bonds_at_the_saddle": "Mo–C 2.54 Å", "log10_prefactor": 13.6}, {"step": "Mo(CH2CHCHCH2)* → Mo* + CH2CHCHCH2*", "rev-vdW-DF2": [0.05, 0.66, 5.9, 7.2, 8.2], "r²SCAN+rVV10": [0.04, 0.72, 5.4, 6.8, 7.8], "optB88-vdW": [0.04, 0.56, 7.0, 8.1, 8.9], "RPBE": [0.0, 0.56, 7.0, 8.2, 9.0], "bonds_at_the_saddle": "Mo–C 2.94 Å", "log10_prefactor": 13.1}, {"step": "CH2CHCHCH2* → CH2CHCCH2* + H*", "rev-vdW-DF2": [-0.56, 0.35, 10.6, 11.1, 11.4], "r²SCAN+rVV10": [-0.62, 0.37, 10.4, 10.9, 11.3], "optB88-vdW": [-0.55, 0.38, 10.3, 10.8, 11.2], "RPBE": [-0.54, 0.38, 10.3, 10.8, 11.2], "bonds_at_the_saddle": "C–H 1.64 Å", "log10_prefactor": 14.2}, {"step": "CH2CHCCH2* → CH2CHCCH* + H*", "times": "3", "rev-vdW-DF2": [-0.73, 0.28, 11.3, 11.6, 11.9], "r²SCAN+rVV10": [-0.81, 0.28, 11.3, 11.6, 11.9], "optB88-vdW": [-0.67, 0.34, 10.6, 11.1, 11.5], "RPBE": [-0.69, 0.31, 11.0, 11.4, 11.7], "bonds_at_the_saddle": "C–H 1.49 Å", "log10_prefactor": 14.1}, {"step": "CH2CHCCH* → CHCHCCH* + H*", "times": "3", "rev-vdW-DF2": [-0.33, 0.51, 9.1, 9.9, 10.4], "r²SCAN+rVV10": [-0.38, 0.54, 8.8, 9.6, 10.2], "optB88-vdW": [-0.33, 0.54, 8.7, 9.5, 10.1], "RPBE": [-0.28, 0.55, 8.7, 9.5, 10.1], "bonds_at_the_saddle": "C–H 1.61 Å", "log10_prefactor": 14.3}, {"step": "CHCHCCH* → C2H2* + CHC*", "times": "3", "rev-vdW-DF2": [-0.95, 0.41, 8.9, 9.6, 10.1], "r²SCAN+rVV10": [-1.09, 0.4, 9.0, 9.7, 10.2], "optB88-vdW": [-0.95, 0.46, 8.4, 9.2, 9.8], "RPBE": [-0.97, 0.46, 8.4, 9.2, 9.8], "bonds_at_the_saddle": "C–C 1.85 Å", "log10_prefactor": 13.2}, {"step": "C2H2* → CHC* + H*", "times": "3", "rev-vdW-DF2": [-0.03, 1.07, 3.5, 5.3, 6.5], "r²SCAN+rVV10": [-0.08, 1.12, 3.0, 4.8, 6.1], "optB88-vdW": [-0.01, 1.1, 3.2, 5.0, 6.3], "RPBE": [0.01, 1.12, 3.0, 4.9, 6.2], "bonds_at_the_saddle": "C–H 1.69 Å", "log10_prefactor": 14.7}, {"step": "CHC* → C2* + H*", "times": "6", "rev-vdW-DF2": [-0.15, 1.0, 3.8, 5.5, 6.6], "r²SCAN+rVV10": [-0.21, 1.02, 3.6, 5.3, 6.5], "optB88-vdW": [-0.14, 1.05, 3.3, 5.1, 6.3], "RPBE": [-0.1, 1.05, 3.3, 5.0, 6.3], "bonds_at_the_saddle": "C–H 1.39 Å", "log10_prefactor": 14.3}, {"step": "2 H* → H2*, with no saddle by assumption", "times": "9", "note": "Many starts of H2* fell apart as they relaxed on the learned potential PET-MAD, so the simulation lets it split and rejoin with no saddle, beside any path that has one. DFT didn't test that.", "reaction_energy_eV": {"rev-vdW-DF2": 1.01, "r²SCAN+rVV10": 1.13, "optB88-vdW": 0.99, "RPBE": 0.95}}, {"step": "H2* → H2(g)", "times": "9", "rev-vdW-DF2": [0.4, 0.4, 10.5, 11.1, 11.6], "r²SCAN+rVV10": [0.49, 0.49, 9.5, 10.3, 10.9], "optB88-vdW": [0.35, 0.35, 11.0, 11.6, 11.9], "RPBE": [0.21, 0.21, 12.6, 12.8, 13.0], "log10_prefactor": 14.7}, {"step": "Mo* → Mo(s)", "reaction_energy_eV": {"rev-vdW-DF2": -1.12, "r²SCAN+rVV10": -1.18, "optB88-vdW": -1.03, "RPBE": -0.99}}]}, {"dose": "HCOOH", "sum": "12 HCOOH(g) + 6 C2* → 24 CO(g) + 12 H2(g)", "steps": [{"step": "HCOOH(g) → HCOOH*", "times": "12", "rev-vdW-DF2": [-1.69, 0.0, 5.1, 5.0, 5.0], "r²SCAN+rVV10": [-1.93, 0.0, 5.1, 5.0, 5.0], "optB88-vdW": [-1.72, 0.0, 5.1, 5.0, 5.0], "RPBE": [-0.67, 0.0, 5.1, 5.0, 5.0]}, {"step": "HCOOH* → COOH* + H*", "times": "12", "rev-vdW-DF2": [-0.42, 0.42, 10.2, 10.8, 11.2], "r²SCAN+rVV10": [-0.53, 0.41, 10.3, 10.9, 11.3], "optB88-vdW": [-0.34, 0.49, 9.4, 10.1, 10.7], "RPBE": [-0.51, 0.29, 11.6, 12.0, 12.2], "bonds_at_the_saddle": "C–H 1.40 Å", "log10_prefactor": 14.5}, {"step": "COOH* → CO* + OH*", "times": "12", "rev-vdW-DF2": [-1.19, 0.37, 9.3, 10.0, 10.4], "r²SCAN+rVV10": [-1.26, 0.44, 8.6, 9.4, 9.9], "optB88-vdW": [-1.26, 0.32, 9.9, 10.4, 10.8], "RPBE": [-1.15, 0.38, 9.2, 9.8, 10.3], "bonds_at_the_saddle": "C–O 1.84 Å", "log10_prefactor": 13.2}, {"step": "OH* → H* + O*", "times": "12", "rev-vdW-DF2": [-1.12, 0.65, 8.0, 8.9, 9.6], "r²SCAN+rVV10": [-1.17, 0.69, 7.6, 8.6, 9.3], "optB88-vdW": [-1.12, 0.7, 7.4, 8.5, 9.2], "RPBE": [-1.11, 0.64, 8.1, 9.0, 9.7], "bonds_at_the_saddle": "O–H 1.16 Å", "log10_prefactor": 14.6}, {"step": "C2* + H* → CHC*", "times": "6", "rev-vdW-DF2": [0.15, 1.15, 1.3, 3.4, 4.9], "r²SCAN+rVV10": [0.21, 1.24, 0.4, 2.6, 4.2], "optB88-vdW": [0.14, 1.19, 0.9, 3.0, 4.6], "RPBE": [0.1, 1.15, 1.3, 3.4, 4.9], "bonds_at_the_saddle": "C–H 1.39 Å", "log10_prefactor": 13.5}, {"step": "CHC* + H* → C2H2*", "times": "6", "rev-vdW-DF2": [0.03, 1.1, 2.0, 4.1, 5.5], "r²SCAN+rVV10": [0.08, 1.2, 1.0, 3.2, 4.8], "optB88-vdW": [0.01, 1.11, 1.9, 4.0, 5.4], "RPBE": [-0.01, 1.1, 2.0, 4.1, 5.5], "bonds_at_the_saddle": "C–H 1.69 Å", "log10_prefactor": 13.8}, {"step": "C2H2* → 2 CH*", "times": "6", "rev-vdW-DF2": [-0.02, 1.07, 2.5, 4.4, 5.8], "r²SCAN+rVV10": [-0.13, 1.07, 2.5, 4.4, 5.8], "optB88-vdW": [-0.04, 1.06, 2.6, 4.5, 5.8], "RPBE": [-0.05, 1.07, 2.5, 4.4, 5.8], "bonds_at_the_saddle": "C–C 2.02 Å", "log10_prefactor": 13.8}, {"step": "CH* + O* → HCO*", "times": "12", "rev-vdW-DF2": [1.84, 2.14, -9.7, -5.7, -2.9], "r²SCAN+rVV10": [2.01, 2.3, -11.4, -7.1, -4.1], "optB88-vdW": [1.86, 2.13, -9.7, -5.7, -2.9], "RPBE": [1.83, 2.15, -9.9, -5.8, -3.0], "bonds_at_the_saddle": "C–O 1.76 Å", "log10_prefactor": 13.1}, {"step": "HCO* → CO* + H*", "times": "12", "rev-vdW-DF2": [-0.12, 0.67, 7.5, 8.6, 9.4], "r²SCAN+rVV10": [-0.16, 0.69, 7.3, 8.4, 9.2], "optB88-vdW": [-0.1, 0.7, 7.2, 8.3, 9.2], "RPBE": [-0.27, 0.53, 9.0, 9.8, 10.4], "bonds_at_the_saddle": "C–H 1.42 Å", "log10_prefactor": 14.5}, {"step": "CO* → CO(g)", "times": "24", "rev-vdW-DF2": [1.97, 1.97, -4.7, -1.1, 1.4], "r²SCAN+rVV10": [2.17, 2.17, -6.7, -2.8, -0.1], "optB88-vdW": [1.91, 1.91, -4.0, -0.5, 1.8], "RPBE": [1.45, 1.45, 0.9, 3.5, 5.3], "log10_prefactor": 16.2}, {"step": "2 H* → H2*, with no saddle by assumption", "times": "12", "values": "as above"}, {"step": "H2* → H2(g)", "times": "12", "values": "as above"}]}]}, "competing_reactions": {"fastest_steps_of_each_reactant_and_ligand": {"Mo(CH2CHCHCH2)3*": [{"step": "Mo(CH2CHCHCH2)3* → Mo(CH2CHCHCH2)2(CH2CHCCH2)* + H*", "values": "as above"}, {"step": "Mo(CH2CHCHCH2)3* → Mo(CH2CHCHCH2)2* + CH2CHCHCH2*", "rev-vdW-DF2": [-0.17, 0.88, 4.5, 6.1, 7.3], "r²SCAN+rVV10": [-0.2, 0.94, 3.8, 5.6, 6.8], "optB88-vdW": [-0.26, 0.84, 4.9, 6.5, 7.6], "RPBE": [-0.35, 0.78, 5.6, 7.0, 8.0], "bonds_at_the_saddle": "Mo–C 3.18 Å", "log10_prefactor": 13.9}, {"step": "Mo(CH2CHCHCH2)3* → Mo(CH2CHCHCH2)3(g)", "rev-vdW-DF2": [6.94, 6.94, -58.4, -44.8, -35.3], "r²SCAN+rVV10": [7.72, 7.72, -66.8, -51.7, -41.1], "optB88-vdW": [6.38, 6.38, -52.4, -39.8, -31.0], "RPBE": [3.65, 3.65, -23.3, -15.8, -10.6], "log10_prefactor": 16.2}], "HCOOH*": [{"step": "HCOOH* → HCO* + OH*", "rev-vdW-DF2": [-1.5, 0.25, 11.0, 11.5, 11.7], "r²SCAN+rVV10": [-1.63, 0.28, 10.7, 11.2, 11.5], "optB88-vdW": [-1.49, 0.22, 11.3, 11.7, 12.0], "RPBE": [-1.39, 0.21, 11.4, 11.8, 12.0], "bonds_at_the_saddle": "C–O 1.89 Å", "log10_prefactor": 13.7}, {"step": "HCOOH* → COOH* + H*", "values": "as above"}, {"step": "HCOOH* → CHOH* + O*", "rev-vdW-DF2": [-1.13, 0.38, 9.3, 10.0, 10.5], "r²SCAN+rVV10": [-1.21, 0.4, 9.1, 9.8, 10.3], "optB88-vdW": [-1.1, 0.36, 9.5, 10.1, 10.6], "RPBE": [-1.12, 0.39, 9.2, 9.9, 10.4], "bonds_at_the_saddle": "O–C 1.92 Å", "log10_prefactor": 13.3}, {"step": "HCOOH* → HCOOH(g)", "rev-vdW-DF2": [1.69, 1.69, 0.1, 3.2, 5.3], "r²SCAN+rVV10": [1.93, 1.93, -2.5, 1.0, 3.5], "optB88-vdW": [1.72, 1.72, -0.2, 2.9, 5.0], "RPBE": [0.67, 0.67, 11.0, 12.1, 12.9], "log10_prefactor": 18.0}], "CH2CHCHCH2*": [{"step": "CH2CHCHCH2* → CH2CHCCH2* + H*", "values": "as above"}, {"step": "CH2CHCHCH2* → CH2CHCHCH2(g)", "rev-vdW-DF2": [2.9, 2.9, -13.1, -7.6, -3.7], "r²SCAN+rVV10": [3.27, 3.27, -17.0, -10.8, -6.5], "optB88-vdW": [2.67, 2.67, -10.7, -5.6, -2.0], "RPBE": [1.49, 1.49, 1.9, 4.8, 6.8], "log10_prefactor": 17.9}]}, "the_precursor_alone": {"about": "One dose and purge of the precursor on the clean face at 400 °C, in rev-vdW-DF2's simulation.", "gases_given_off_less_taken_up_per_nm2": {"H2(g)": 11, "Mo(CH2CHCHCH2)3(g)": -1.2, "CH2CHCHCH2(g)": 0.034}, "left_on_each_nm2": {"C2*": 6.7, "C*": 0.86}, "one_of_its_routes": "Mo(CH2CHCHCH2)3(g) → Mo(s) + 9 H2(g) + 6 C2*", "steps": [{"step": "Mo(CH2CHCHCH2)3(g) → Mo(CH2CHCHCH2)3*", "values": "as above"}, {"step": "Mo(CH2CHCHCH2)3* → Mo(CH2CHCHCH2)2(CH2CHCCH2)* + H*", "values": "as above"}, {"step": "Mo(CH2CHCHCH2)2(CH2CHCCH2)* → Mo(CH2CHCHCH2)2* + CH2CHCCH2*", "values": "as above"}, {"step": "Mo(CH2CHCHCH2)2* → Mo(CH2CHCHCH2)(CH2CHCCH2)* + H*", "values": "as above"}, {"step": "Mo(CH2CHCHCH2)(CH2CHCCH2)* → Mo(CH2CHCHCH2)* + CH2CHCCH2*", "values": "as above"}, {"step": "Mo(CH2CHCHCH2)* → Mo* + CH2CHCHCH2*", "values": "as above"}, {"step": "CH2CHCHCH2* → CH2CHCCH2* + H*", "values": "as above"}, {"step": "CH2CHCCH2* → CH2CHCCH* + H*", "times": "3", "values": "as above"}, {"step": "CH2CHCCH* → CHCHCCH* + H*", "times": "3", "values": "as above"}, {"step": "CHCHCCH* → C2H2* + CHC*", "times": "3", "values": "as above"}, {"step": "C2H2* → CHC* + H*", "times": "3", "values": "as above"}, {"step": "CHC* → C2* + H*", "times": "6", "values": "as above"}, {"step": "2 H* → H2*, with no saddle by assumption", "times": "9", "values": "as above"}, {"step": "H2* → H2(g)", "times": "9", "values": "as above"}, {"step": "Mo* → Mo(s)", "values": "as above"}]}, "by_thermodynamics": {"about": "Each reactant's most favourable overall reaction by itself or with the film, whatever its rate, among the calculated solids and this network's gases, by rev-vdW-DF2's free energy at 300 °C.", "Mo(CH2CHCHCH2)3": {"reaction": "23 Mo(s) + Mo(CH2CHCHCH2)3(g) → 12 Mo2C(s) + 9 H2(g)", "electronic energy, and free energy at 200, 300 and 400 °C with each gas at 1 bar, in eV": {"rev-vdW-DF2": [-8.27, -14.92, -15.85, -16.83], "r²SCAN+rVV10": [-6.87, -13.52, -14.46, -15.43], "optB88-vdW": [-7.61, -14.26, -15.19, -16.16], "RPBE": [-5.24, -11.89, -12.82, -13.8]}, "agreement": "The functionals agree on the sign at 300 °C, where they differ by up to 3.03 eV, or 21% of its mean size."}, "HCOOH": {"reaction": "3 Mo(s) + HCOOH(g) → Mo2C(s) + MoO2(s) + H2(g)", "electronic energy, and free energy at 200, 300 and 400 °C with each gas at 1 bar, in eV": {"rev-vdW-DF2": [-2.92, -2.76, -2.68, -2.61], "r²SCAN+rVV10": [-3.05, -2.89, -2.81, -2.74], "optB88-vdW": [-3.18, -3.03, -2.95, -2.87], "RPBE": [-1.71, -1.56, -1.48, -1.4]}, "agreement": "The functionals agree on the sign at 300 °C, where they differ by up to 1.47 eV, or 59% of its mean size."}}, "decomposition_in_the_gas": {"method": "Single points in Gaussian bases in our DFT code, on PBE0-D3(BJ) structures, for the single steps that a search with the learned potential OrbMol-v2 found likeliest. Saddles have transition-state theory's rates, and bonds that break without one a ceiling, from rejoining at every collision. The rates are for 10 Pa of the vapour in 100 Pa of N2, and are forward ones alone, so less is lost where the products rejoin. Surfaces, chains and routes of several steps aren't counted, and can be far faster. Against 5 measured rates of silanes' and aluminium alkyls' eliminations at high pressure, the rates were off by a mean factor of 18.1 in ωB97M-V, 19.8 in PBE0-D3(BJ) and 86.0 in r²SCAN-D4. As free-energy barriers, in ωB97M-V, 8 differences between them of over 0.2 eV (0.68 on average) were 29% off, and 100% had the right sign. So ωB97M-V missed our pass mark (tenfold, with differences under 50% off and 85% right in sign). No transition metal's rate was checked, nor the slowing at low pressure. These rates aren't in the simulation.", "Mo(CH2CHCHCH2)3": {"fastest_at_400_°C": "Mo(CH2CHCHCH2)3 → Mo(CH2CHCHCH2)2 + CH2CHCHCH2", "doubts": ["Some of these results are doubtful; see the notes after them."], "log10 of a ceiling on the calculated channels' forward rate per second at 200, 300 and 400 °C": {"ωB97M-V": [4.3, 6.0, 6.5], "PBE0-D3(BJ)": [4.0, 5.9, 6.5], "r²SCAN-D4": [4.0, 5.9, 6.5], "ωB97M(2)": [-1.0, 2.9, 5.4], "CCSD(T)": [1.0, 4.5, 6.1]}, "notes_on_the_results": {"doubts": ["The fastest channel, Mo(CH2CHCHCH2)3 → Mo(CH2CHCHCH2)2 + CH2CHCHCH2, needs a change of spin, so its real rate may be lower by many powers of ten.", "ωB97M-V's energy of Mo(CH2CHCHCH2)3 → Mo(CH2CHCHCH2)2 + CH2CHCHCH2 is 32 kJ/mol below CCSD(T)'s 198 (both electronic), so the main value is unsure.", "The energy of Mo(CH2CHCHCH2)3 → Mo(CH2CHCHCH2)2 + CH2CHCHCH2 by ωB97M(2) lies 47 kJ/mol outside the other functionals' 165 to 169 (all electronic). Either side may be wrong."]}}, "HCOOH": {"fastest_at_400_°C": "HCOOH → H2O + CO", "log10 of the calculated channels' forward rate per second at 200, 300 and 400 °C": {"ωB97M-V": [-18.4, -13.1, -9.4], "PBE0-D3(BJ)": [-18.0, -12.8, -9.1], "r²SCAN-D4": [-16.7, -11.7, -8.2], "ωB97M(2)": [-18.3, -13.0, -9.3], "CCSD(T)": [-18.4, -13.1, -9.3]}}}}, "simulated_growth": {"about": "Simulated every 25 °C. Growth is the metal's atoms a nm² in the last cycle, and counts from 0.15. It's unlimited, as in chemical vapour deposition, if it's over 30 or if a dose of the precursor by itself still deposits over a quarter as much after 200 to 1,900 s of it, on the shared steps, which lack any traps or routes that this cycle's add. That deposit may then still be changing, by tenfold or more. What one reactant deposits otherwise is named at about that share, and etching is a net loss of the metal. Such rates assume an endless supply of gas. Self-limited growth needn't be saturated, since the cycle may clear the residues that stop a reactant by itself. A window is where growth is self-limited, the metal's share of the deposit is within 9 at.% of the film's, the precursor doesn't go on depositing with its residues, and no foreign solid is named. One is named only if it's favoured at the end of every dose (in unlimited growth, of the precursor's), among the elements and the incomplete set of compounds, nearly all binary, that were calculated. The face also has to hold over one atom a nm² of each of its foreign elements, even if only in whole ligands, so a solid may be favoured within a window too. Of several, the one that gains most for each of its atoms is named, though another may be more stable. Wherever growth passed those tests as self-limited, up to five cycles were also run with the precursor's dose 100 times as long, and likewise with that of any co-reactant with Al or Zn. The precursor's part of a deposit is its metal, and that co-reactant's is all the rest. Unless that part was then under 4.5 atoms a nm², or under 7.5 times the usual growth, whole runs followed with the dose 10 and 100 times as long, and one that swings gives its mean. A rise from one length to the next is steep if each usual dose's length adds over 0.15 atoms a nm², and over a quarter of the usual growth. Growth doesn't count as self-limited where that part passes 45 atoms a nm² (80 for the precursor on a metal, with a co-reactant of Si or B, or with one of Al or Zn where the precursor alone deposits under 0.15) with or after a steep rise, even if it then levels off. Where the hundredfold dose gave under 45, but over 13.5 and over 22.5 times the usual growth, a dose 1,000 times as long was run too, which counts only if its own rise is steep. All those runs start from the clean face, which a longer dose can poison sooner, so a rise can be missed. The amounts are given up to 400 °C, and not for the further runs. All four functionals put every checked deposition from a halide, a carbonyl or RuO4 too far uphill, by about half of its enthalpy's mean size, so a lack of growth, or etching, may be false even where they agree.", "doubt": "As the precursor lands, a ligand already lets go of much of its hold on the metal, so its binding includes that, and its first barriers aren't those of the whole molecule. Whether a search finds such a form is partly chance, and can make similar precursors' binding differ by over 2 eV. The precursor's carbon has no sink in the model's main runs, so any that stays shuts the face, and limits the growth by assumption. A lack of deposition by the precursor alone, or a window's upper end, is therefore no sign that it's stable. In the other limit, if its carbon can also become graphite with no barrier, which may be too easy, the precursor alone first goes on depositing at 125 °C in rev-vdW-DF2. Only bare C atoms and chains become graphite, so any other fragments can jam the face, and delay that by over 100 K. At 375 °C in rev-vdW-DF2; 325 °C in r²SCAN+rVV10; 400 °C in optB88-vdW, where no growth is given, Mo starts to deposit within 200 more cycles, though perhaps not as the pure film. A functional was run so long at one temperature at most, so growth may start late at others too. Near or below the simulated amounts of O*, DFT's layers rebuild the face or react, so their saturation is unsure, and a real face may go on reacting. Whether rev-vdW-DF2 has a window rests on which adsorbates are assumed to crowd each other.", "rev-vdW-DF2": {"outcomes": {"50 °C": "no growth of Mo, with solid MoO2 favoured", "75 to 375 °C": "no growth of Mo, with solid C favoured", "400 to 650 °C": "self-limited growth"}, "°C": [100, 150, 200, 250, 300, 350, 400], "Mo in a cycle": [0, 0, 0, 0, 0, 0, 1.2], "Mo from the precursor alone, with no sink for its carbon": [0.028, 0, 0, 0, 0, 0, 0], "Mo from the precursor alone, if its residues can form solids, and its carbon graphite, with no barrier": [0.13, 3.5, 5.6, 1800, 140000, 130000, 130000], "C left in broken ligands by its first dose": [9.1, 14, 14, 14, 14, 14, 14], "at_375_°C_where_the_cycles_give_no_growth": {"left_on_each_nm2": {"O*": 10, "C2*": 6.8, "C*": 0.78}, "Mo in a cycle, as the mean of the last 20 of 200 more": 1.2}}, "r²SCAN+rVV10": {"outcomes": {"50 °C": "no growth of Mo, with solid C favoured", "75 to 150 °C": "no growth of Mo, with solid MoO2 favoured", "175 to 325 °C": "no growth of Mo, with solid C favoured", "350 to 375 °C": "self-limited growth, with solid MoO2 favoured", "400 to 650 °C": "self-limited growth"}, "°C": [100, 150, 200, 250, 300, 350, 400], "Mo in a cycle": [0, 0, 0, 0, 0, 1.2, 1.2], "Mo from the precursor alone, with no sink for its carbon": [0, 0, 0, 0, 0, 0, 0], "Mo from the precursor alone, if its residues can form solids, and its carbon graphite, with no barrier": [0, 3.4, 3.5, 8.1, 1800, 130000, 130000], "C left in broken ligands by its first dose": [8.7, 11, 14, 14, 14, 14, 14], "at_325_°C_where_the_cycles_give_no_growth": {"left_on_each_nm2": {"O*": 12, "C2*": 7.0, "C*": 0.26}, "Mo in a cycle, as the mean of the last 20 of 200 more": 1.2}}, "optB88-vdW": {"outcomes": {"50 °C": "no growth of Mo, with solid MoO2 favoured", "75 to 450 °C": "no growth of Mo, with solid C favoured", "475 °C": "no growth of Mo", "500 to 650 °C": "self-limited growth"}, "°C": [100, 150, 200, 250, 300, 350, 400], "Mo in a cycle": [0, 0, 0, 0, 0, 0, 0], "Mo from the precursor alone, with no sink for its carbon": [0, 0, 0, 0, 0, 0, 0], "Mo from the precursor alone, if its residues can form solids, and its carbon graphite, with no barrier": [2.7, 3.7, 780, 15000, 120000, 130000, 130000], "C left in broken ligands by its first dose": [14, 14, 14, 14, 14, 14, 14], "at_400_°C_where_the_cycles_give_no_growth": {"left_on_each_nm2": {"C2*": 6.6, "O*": 2.6, "C*": 1.2}, "Mo in a cycle, as the mean of the last 20 of 200 more": 1.2}}, "RPBE": {"outcomes": {"50 to 350 °C": "no growth of Mo, with solid C favoured", "375 °C": "self-limited growth, with solid Mo2C favoured", "400 to 650 °C": "self-limited growth"}, "°C": [100, 150, 200, 250, 300, 350, 400], "Mo in a cycle": [0, 0, 0, 0, 0.0093, 0.079, 1.2], "Mo from the precursor alone, with no sink for its carbon": [0, 0, 0, 0, 0, 0, 0], "Mo from the precursor alone, if its residues can form solids, and its carbon graphite, with no barrier": [4.9, 120, 2100, 20000, 110000, 130000, 130000], "C left in broken ligands by its first dose": [12, 12, 12, 12, 12, 12, 12], "at_350_°C_where_the_cycles_give_no_growth": {"left_on_each_nm2": {"O*": 14, "C2*": 5.5, "C*": 0.83}, "most_limiting_step": "COOH* → CO* + OH*, in the dose and purge of HCOOH. Its barrier on the bare face is 0.38 eV. Made ten times faster both ways, it raises the growth a few cycles later from 0.079 to 0.5, the most of 28 tried that pile up no residue. Over the last 20 of 200 more cycles the mean growth is 0.51 with that haste, and 0.079 without."}}, "rev-vdW-DF2, if every adsorbate crowds every other": {"50 to 400 °C": "no growth of Mo, with solid C favoured", "425 °C": "no growth of Mo", "450 to 650 °C": "no growth of Mo, with solid MoO2 favoured"}}, "one_simulated_cycle": {"about": "Cycle 80 of rev-vdW-DF2's simulation at 400 °C, on each nm². Only the largest amounts are given.", "doses": [{"dose": "Mo(CH2CHCHCH2)3", "gases_given_off_less_taken_up": {"H2(g)": 11, "Mo(CH2CHCHCH2)3(g)": -1.2, "CO(g)": 0.064, "CH2CHCHCH2(g)": 0.036, "CO2(g)": 0.007}, "left_after_its_purge": {"O*": 14, "C2*": 6.7, "C*": 0.86}}, {"dose": "HCOOH", "gases_given_off_less_taken_up": {"HCOOH(g)": -15000000, "H2(g)": 15000000, "CO2(g)": 15000000, "CO(g)": 30, "H2O(g)": 1.0}, "left_after_its_purge": {"O*": 14}}]}, "simulated_window_up_to_400_°C": {"rev-vdW-DF2": "400 °C", "r²SCAN+rVV10": "400 °C", "optB88-vdW": "none", "RPBE": "400 °C", "agreement": "The functionals disagree on whether there is one.", "rev-vdW-DF2, if every adsorbate crowds every other": "none", "what the precursor's own deposition leaves of each window if its carbon can also become graphite with no barrier": {"rev-vdW-DF2": "none", "r²SCAN+rVV10": "none", "RPBE": "none"}, "caveat": "Within rev-vdW-DF2's window, a long dose of the precursor by itself favours solid C. It might go on decomposing on that solid, which the model can't show, so a real window may end far lower.", "solids_within_a_cycle": "At 400 °C rev-vdW-DF2 favours solid C after Mo(CH2CHCHCH2)3, by 0.57 eV an atom; and MoO2 after HCOOH, by 0.63 eV an atom. The model keeps such atoms on top, for another dose to remove, so a real film may be less pure, or that solid.", "self-limited growth, without the window's other conditions": {"rev-vdW-DF2": "400 °C", "r²SCAN+rVV10": "350 to 400 °C", "optB88-vdW": "none", "RPBE": "375 to 400 °C"}}}